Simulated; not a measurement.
{"material": "amorphous La₀.₉Ti₀.₁O₀.₉₄N₀.₄ on 4H-SiC", "family": "amorphous insulators on GaN and silicon carbide", "design": {"channel": "4H-SiC", "host": "La", "guest": "Ti", "share": 0.1, "nitrogen": 0.3}, "what": "one periodic stack of amorphous La₀.₉Ti₀.₁O₀.₉₄N₀.₄ and 4H-SiC(0001), with two interfaces", "formula": "La35Ti4C120H24N19O44Si120", "method": "Quenched from the melt with the learned potential PET-MAD, and partly relaxed in r²SCAN with the channel's inner planes held. The barriers use this stack's line-up, HSE06 edges for the channel, and dielectric-dependent PBE0 edges for the vibrating glass. The channel is two mirrored halves, whose backs are capped with hydrogen and face each other across a gap.", "check_against_measurements": {"summary": "Barriers for holes were compared with 18 photoemission values from three groups, mostly of simple oxides on GaN. A change of insulator within one group's values was 0.63 eV off, against 1.03 eV for predicting no change, but among the metal oxides alone it was hardly better than predicting no change. Barriers for electrons failed the same check (1.6 eV off, no better than no change), and oxynitrides, the interface's own dipole and the other properties are unchecked.", "properties": {"barrier for holes": {"bar": "missed, with an error in a change of 0.63 eV, where 0.5 was allowed and predicting no change gives 1.03", "least_change_taken_as_resolved": "0.65 eV"}}, "failed": {"barrier for electrons": "an error in a change of 1.63 eV, against a bar of 0.50 and 1.60 for predicting no change"}}, "known_limit": "Against 12 measured cases on GaN and SiC, ten of this method's conduction edges were within about 0.8 eV, as often high as low. MgO's was about 3 eV too low, and that of an oxide of Al and Ti 1.5 eV too high. So a change in the barrier for electrons between insulators was no better than predicting none.", "caveats": ["By our own rule, a cell is partly crystallised if its cations' strongest Bragg peak is over half a perfect crystal's. Glassy ones have 0.15 to 0.4 of it, and some lie between.", "The hybrid's gaps of these glasses can miss those of real films by about 2 eV either way. Silica's is 9.9 eV against a measured 8.9 (Afanas'ev and Stesmans, 2000), and MgO's barriers on GaN are 2.3 eV for holes and 0.1 for electrons, against a measured 1.2 and 2.8 (Supardan and colleagues, 2019)."], "quench_ps": 13.8, "partly_crystallised": false, "strongest_bragg_peak_of_the_cations": 0.497, "barriers_ev": {"electrons": -0.47, "holes": 0.528}, "r2scan_gap_at_one_k_point_ev": 1.355, "largest_force_left_ev_angstrom": 0.227, "structure_from_learned_potential": {"lattice_angstrom": [[9.228, 5.328, 0.0], [-9.228, 5.328, 0.0], [0.0, 0.0, 48.28]], "sites_fractional": [["Si", 0.9721, 0.4806, 0.5666], ["Si", 0.1616, 0.8286, 0.5726], ["Si", 0.0086, 0.0157, 0.5682], ["Si", 0.1639, 0.3439, 0.5675], ["Si", 0.3347, 0.6701, 0.5683], ["Si", 0.3465, 0.1727, 0.5709], ["Si", 0.5003, 0.5021, 0.5708], ["Si", 0.6742, 0.8376, 0.5688], ["Si", 0.5096, 0.0042, 0.5712], ["Si", 0.6956, 0.3428, 0.5667], ["Si", 0.8304, 0.6664, 0.567], ["Si", 0.8351, 0.1674, 0.5614], ["C", 0.1577, 0.6588, 0.5576], ["C", 0.3348, 0.9973, 0.5577], ["C", 0.1769, 0.1782, 0.5559], ["C", 0.3353, 0.5039, 0.5552], ["C", 0.5044, 0.8366, 0.556], ["C", 0.5134, 0.3388, 0.557], ["C", 0.6652, 0.6685, 0.5552], ["C", 0.8369, 0.0008, 0.5537], ["C", 0.6677, 0.1668, 0.5533], ["C", 0.8348, 0.5105, 0.5506], ["C", 0.0012, 0.8395, 0.5569], ["C", 0.9988, 0.3334, 0.552], ["Si", 0.1643, 0.6652, 0.5167], ["Si", 0.3333, 0.999, 0.5173], ["Si", 0.1693, 0.1687, 0.5163], ["Si", 0.3343, 0.5007, 0.516], ["Si", 0.5006, 0.8339, 0.5163], ["Si", 0.5029, 0.3345, 0.5167], ["Si", 0.6656, 0.6664, 0.516], ["Si", 0.8337, 0.9995, 0.5147], ["Si", 0.6654, 0.1662, 0.5147], ["Si", 0.8332, 0.5019, 0.5135], ["Si", 0.001, 0.8348, 0.5166], ["Si", 0.0004, 0.3338, 0.5139], ["C", 0.1667, 0.5, 0.5025], ["C", 0.3333, 0.8333, 0.5025], ["C", 0.1667, 1.0, 0.5025], ["C", 0.3333, 0.3333, 0.5025], ["C", 0.5, 0.6667, 0.5025], ["C", 0.5, 0.1667, 0.5025], ["C", 0.6667, 0.5, 0.5025], ["C", 0.8333, 0.8333, 0.5025], ["C", 0.6667, 1.0, 0.5025], ["C", 0.8333, 0.3333, 0.5025], ["C", 0.0, 0.6667, 0.5025], ["C", 0.0, 0.1667, 0.5025], ["Si", 0.1667, 0.5, 0.4633], ["Si", 0.3333, 0.8333, 0.4633], ["Si", 0.1667, 1.0, 0.4633], ["Si", 0.3333, 0.3333, 0.4633], ["Si", 0.5, 0.6667, 0.4633], ["Si", 0.5, 0.1667, 0.4633], ["Si", 0.6667, 0.5, 0.4633], ["Si", 0.8333, 0.8333, 0.4633], ["Si", 0.6667, 1.0, 0.4633], ["Si", 0.8333, 0.3333, 0.4633], ["Si", 0.0, 0.6667, 0.4633], ["Si", 0.0, 0.1667, 0.4633], ["C", 0.1667, 0.6667, 0.4502], ["C", 0.3333, 0.0, 0.4502], ["C", 0.1667, 0.1667, 0.4502], ["C", 0.3333, 0.5, 0.4502], ["C", 0.5, 0.8333, 0.4502], ["C", 0.5, 0.3333, 0.4502], ["C", 0.6667, 0.6667, 0.4502], ["C", 0.8333, 0.0, 0.4502], ["C", 0.6667, 0.1667, 0.4502], ["C", 0.8333, 0.5, 0.4502], ["C", 0.0, 0.8333, 0.4502], ["C", 0.0, 0.3333, 0.4502], ["Si", 0.1667, 0.6667, 0.4111], ["Si", 0.3333, 0.0, 0.4111], ["Si", 0.1667, 0.1667, 0.4111], ["Si", 0.3333, 0.5, 0.4111], ["Si", 0.5, 0.8333, 0.4111], ["Si", 0.5, 0.3333, 0.4111], ["Si", 0.6667, 0.6667, 0.4111], ["Si", 0.8333, 0.0, 0.4111], ["Si", 0.6667, 0.1667, 0.4111], ["Si", 0.8333, 0.5, 0.4111], ["Si", 0.0, 0.8333, 0.4111], ["Si", 0.0, 0.3333, 0.4111], ["C", 1.0, 0.5, 0.3982], ["C", 0.1667, 0.8333, 0.3982], ["C", 0.0, 0.0, 0.3982], ["C", 0.1667, 0.3333, 0.3982], ["C", 0.3333, 0.6667, 0.3982], ["C", 0.3333, 0.1667, 0.3982], ["C", 0.5, 0.5, 0.3982], ["C", 0.6667, 0.8333, 0.3982], ["C", 0.5, 1.0, 0.3982], ["C", 0.6667, 0.3333, 0.3982], ["C", 0.8333, 0.6667, 0.3982], ["C", 0.8333, 0.1667, 0.3982], ["Si", 1.0, 0.5, 0.359], ["Si", 0.1667, 0.8333, 0.359], ["Si", 0.0, 0.0, 0.359], ["Si", 0.1667, 0.3333, 0.359], ["Si", 0.3333, 0.6667, 0.359], ["Si", 0.3333, 0.1667, 0.359], ["Si", 0.5, 0.5, 0.359], ["Si", 0.6667, 0.8333, 0.359], ["Si", 0.5, 1.0, 0.359], ["Si", 0.6667, 0.3333, 0.359], ["Si", 0.8333, 0.6667, 0.359], ["Si", 0.8333, 0.1667, 0.359], ["C", 0.1667, 0.6667, 0.3459], ["C", 0.3333, 0.0, 0.3459], ["C", 0.1667, 0.1667, 0.3459], ["C", 0.3333, 0.5, 0.3459], ["C", 0.5, 0.8333, 0.3459], ["C", 0.5, 0.3333, 0.3459], ["C", 0.6667, 0.6667, 0.3459], ["C", 0.8333, 0.0, 0.3459], ["C", 0.6667, 0.1667, 0.3459], ["C", 0.8333, 0.5, 0.3459], ["C", 0.0, 0.8333, 0.3459], ["C", 0.0, 0.3333, 0.3459], ["H", 0.1667, 0.6667, 0.3238], ["H", 0.3333, 0.0, 0.3238], ["H", 0.1667, 0.1667, 0.3238], ["H", 0.3333, 0.5, 0.3238], ["H", 0.5, 0.8333, 0.3238], ["H", 0.5, 0.3333, 0.3238], ["H", 0.6667, 0.6667, 0.3238], ["H", 0.8333, 0.0, 0.3238], ["H", 0.6667, 0.1667, 0.3238], ["H", 0.8333, 0.5, 0.3238], ["H", 0.0, 0.8333, 0.3238], ["H", 0.0, 0.3333, 0.3238], ["Si", 0.0, 0.5034, 0.0], ["Si", 0.1666, 0.8339, 0.9985], ["Si", 0.0043, 0.0035, 0.9972], ["Si", 0.167, 0.3346, 0.0044], ["Si", 0.3329, 0.6692, 0.9996], ["Si", 0.3398, 0.1712, 0.0008], ["Si", 0.4945, 0.4976, 0.0], ["Si", 0.6631, 0.831, 0.9978], ["Si", 0.5022, 0.0042, 0.9986], ["Si", 0.6697, 0.3401, 0.9994], ["Si", 0.8291, 0.6683, 0.9992], ["Si", 0.8335, 0.1702, 0.9993], ["C", 0.1671, 0.6688, 0.0128], ["C", 0.3343, 0.0007, 0.0127], ["C", 0.1691, 0.1676, 0.0132], ["C", 0.3326, 0.5036, 0.014], ["C", 0.5003, 0.8359, 0.0121], ["C", 0.5024, 0.3364, 0.0136], ["C", 0.6624, 0.6664, 0.0126], ["C", 0.8337, 0.0005, 0.0111], ["C", 0.6676, 0.1703, 0.0124], ["C", 0.8348, 0.5042, 0.0131], ["C", 0.9995, 0.8352, 0.0119], ["C", 0.9987, 0.3352, 0.0134], ["Si", 0.1667, 0.6675, 0.0519], ["Si", 0.3336, 0.9997, 0.0518], ["Si", 0.1667, 0.1662, 0.0524], ["Si", 0.3334, 0.5009, 0.0527], ["Si", 0.5003, 0.834, 0.0515], ["Si", 0.5008, 0.3339, 0.0523], ["Si", 0.666, 0.6669, 0.0517], ["Si", 0.8332, 0.9994, 0.051], ["Si", 0.6666, 0.1671, 0.0517], ["Si", 0.8336, 0.501, 0.052], ["Si", 0.9999, 0.8337, 0.0513], ["Si", 0.9996, 0.3335, 0.0525], ["C", 0.1667, 0.5, 0.0651], ["C", 0.3333, 0.8333, 0.0651], ["C", 0.1667, 1.0, 0.0651], ["C", 0.3333, 0.3333, 0.0651], ["C", 0.5, 0.6667, 0.0651], ["C", 0.5, 0.1667, 0.0651], ["C", 0.6667, 0.5, 0.0651], ["C", 0.8333, 0.8333, 0.0651], ["C", 0.6667, 1.0, 0.0651], ["C", 0.8333, 0.3333, 0.0651], ["C", 0.0, 0.6667, 0.0651], ["C", 0.0, 0.1667, 0.0651], ["Si", 0.1667, 0.5, 0.1043], ["Si", 0.3333, 0.8333, 0.1043], ["Si", 0.1667, 1.0, 0.1043], ["Si", 0.3333, 0.3333, 0.1043], ["Si", 0.5, 0.6667, 0.1043], ["Si", 0.5, 0.1667, 0.1043], ["Si", 0.6667, 0.5, 0.1043], ["Si", 0.8333, 0.8333, 0.1043], ["Si", 0.6667, 1.0, 0.1043], ["Si", 0.8333, 0.3333, 0.1043], ["Si", 0.0, 0.6667, 0.1043], ["Si", 0.0, 0.1667, 0.1043], ["C", 0.1667, 0.6667, 0.1174], ["C", 0.3333, 0.0, 0.1174], ["C", 0.1667, 0.1667, 0.1174], ["C", 0.3333, 0.5, 0.1174], ["C", 0.5, 0.8333, 0.1174], ["C", 0.5, 0.3333, 0.1174], ["C", 0.6667, 0.6667, 0.1174], ["C", 0.8333, 0.0, 0.1174], ["C", 0.6667, 0.1667, 0.1174], ["C", 0.8333, 0.5, 0.1174], ["C", 0.0, 0.8333, 0.1174], ["C", 0.0, 0.3333, 0.1174], ["Si", 0.1667, 0.6667, 0.1565], ["Si", 0.3333, 0.0, 0.1565], ["Si", 0.1667, 0.1667, 0.1565], ["Si", 0.3333, 0.5, 0.1565], ["Si", 0.5, 0.8333, 0.1565], ["Si", 0.5, 0.3333, 0.1565], ["Si", 0.6667, 0.6667, 0.1565], ["Si", 0.8333, 0.0, 0.1565], ["Si", 0.6667, 0.1667, 0.1565], ["Si", 0.8333, 0.5, 0.1565], ["Si", 0.0, 0.8333, 0.1565], ["Si", 0.0, 0.3333, 0.1565], ["C", 1.0, 0.5, 0.1694], ["C", 0.1667, 0.8333, 0.1694], ["C", 0.0, 0.0, 0.1694], ["C", 0.1667, 0.3333, 0.1694], ["C", 0.3333, 0.6667, 0.1694], ["C", 0.3333, 0.1667, 0.1694], ["C", 0.5, 0.5, 0.1694], ["C", 0.6667, 0.8333, 0.1694], ["C", 0.5, 1.0, 0.1694], ["C", 0.6667, 0.3333, 0.1694], ["C", 0.8333, 0.6667, 0.1694], ["C", 0.8333, 0.1667, 0.1694], ["Si", 1.0, 0.5, 0.2086], ["Si", 0.1667, 0.8333, 0.2086], ["Si", 0.0, 0.0, 0.2086], ["Si", 0.1667, 0.3333, 0.2086], ["Si", 0.3333, 0.6667, 0.2086], ["Si", 0.3333, 0.1667, 0.2086], ["Si", 0.5, 0.5, 0.2086], ["Si", 0.6667, 0.8333, 0.2086], ["Si", 0.5, 1.0, 0.2086], ["Si", 0.6667, 0.3333, 0.2086], ["Si", 0.8333, 0.6667, 0.2086], ["Si", 0.8333, 0.1667, 0.2086], ["C", 0.1667, 0.6667, 0.2217], ["C", 0.3333, 0.0, 0.2217], ["C", 0.1667, 0.1667, 0.2217], ["C", 0.3333, 0.5, 0.2217], ["C", 0.5, 0.8333, 0.2217], ["C", 0.5, 0.3333, 0.2217], ["C", 0.6667, 0.6667, 0.2217], ["C", 0.8333, 0.0, 0.2217], ["C", 0.6667, 0.1667, 0.2217], ["C", 0.8333, 0.5, 0.2217], ["C", 0.0, 0.8333, 0.2217], ["C", 0.0, 0.3333, 0.2217], ["H", 0.1667, 0.6667, 0.2438], ["H", 0.3333, 0.0, 0.2438], ["H", 0.1667, 0.1667, 0.2438], ["H", 0.3333, 0.5, 0.2438], ["H", 0.5, 0.8333, 0.2438], ["H", 0.5, 0.3333, 0.2438], ["H", 0.6667, 0.6667, 0.2438], ["H", 0.8333, 0.0, 0.2438], ["H", 0.6667, 0.1667, 0.2438], ["H", 0.8333, 0.5, 0.2438], ["H", 0.0, 0.8333, 0.2438], ["H", 0.0, 0.3333, 0.2438], ["O", 0.8788, 0.363, 0.7147], ["La", 0.349, 0.0016, 0.6327], ["N", 0.7215, 0.0621, 0.8878], ["N", 0.9592, 0.3472, 0.857], ["N", 0.4903, 0.5041, 0.6063], ["O", 0.0425, 0.6882, 0.8505], ["La", 0.8018, 0.9269, 0.6983], ["La", 0.0381, 0.3242, 0.6923], ["N", 0.8408, 0.3828, 0.5953], ["O", 0.3286, 0.4856, 0.9068], ["O", 0.1053, 0.6436, 0.6735], ["N", 0.6824, 0.977, 0.7992], ["O", 0.3244, 0.3085, 0.8445], ["N", 0.2867, 0.0321, 0.9146], ["O", 0.4398, 0.3005, 0.6687], ["Ti", 0.1971, 0.0154, 0.9485], ["O", 0.6622, 0.2712, 0.7618], ["La", 0.3522, 0.8352, 0.9322], ["N", 0.0624, 0.3411, 0.7787], ["La", 0.5158, 0.6898, 0.6319], ["N", 0.028, 0.0204, 0.9617], ["La", 0.7935, 0.5187, 0.8639], ["O", 0.4471, 0.7811, 0.8519], ["O", 0.0083, 0.0467, 0.6015], ["O", 0.1482, 0.032, 0.6523], ["O", 0.0184, 0.2409, 0.9115], ["Ti", 0.4463, 0.2612, 0.8241], ["La", 0.4933, 0.5093, 0.6925], ["N", 0.7887, 0.688, 0.8978], ["O", 0.8151, 0.6643, 0.9657], ["O", 0.6728, 0.3528, 0.966], ["La", 0.2668, 0.2438, 0.8917], ["La", 0.8329, 0.1942, 0.7576], ["O", 0.1553, 0.6297, 0.9147], ["O", 0.9568, 0.1265, 0.723], ["La", 0.7974, 0.8733, 0.8709], ["O", 0.2253, 0.5141, 0.8251], ["La", 0.9442, 0.8469, 0.6283], ["O", 0.5055, 0.0089, 0.9646], ["O", 0.3376, 0.6801, 0.6024], ["N", 0.7456, 0.7375, 0.8304], ["La", 0.5786, 0.021, 0.841], ["La", 0.8352, 0.0158, 0.9375], ["O", 0.8871, 0.1042, 0.6654], ["La", 0.1874, 0.5981, 0.8663], ["La", 0.4387, 0.0657, 0.7664], ["O", 0.3706, 0.0567, 0.8174], ["La", 0.0249, 0.8814, 0.7565], ["O", 0.8435, 0.183, 0.9657], ["O", 0.288, 0.5166, 0.6557], ["N", 0.0061, 0.0008, 0.8], ["O", 0.3876, 0.0072, 0.686], ["La", 0.9414, 0.6258, 0.933], ["O", 0.3482, 0.1729, 0.9669], ["La", 0.1222, 0.5771, 0.6263], ["O", 0.5302, 0.7491, 0.7032], ["La", 0.5688, 0.58, 0.9272], ["O", 0.7373, 0.2972, 0.6579], ["La", 0.1552, 0.5859, 0.7822], ["La", 0.5721, 0.2178, 0.9292], ["O", 0.9682, 0.6433, 0.7698], ["O", 0.004, 0.501, 0.9664], ["N", 0.1436, 0.8072, 0.6084], ["Ti", 0.7992, 0.8796, 0.8003], ["O", 0.6613, 0.4747, 0.719], ["Ti", 0.8767, 0.2575, 0.8896], ["O", 0.6573, 0.8256, 0.9638], ["La", 0.1102, 0.9204, 0.8345], ["N", 0.7273, 0.6426, 0.6618], ["O", 0.8147, 0.386, 0.9046], ["O", 0.0489, 0.0439, 0.8636], ["O", 0.981, 0.8558, 0.7073], ["N", 0.5492, 0.025, 0.606], ["La", 0.2453, 0.2753, 0.6299], ["N", 0.7601, 0.7831, 0.7651], ["La", 0.7116, 0.5076, 0.7677], ["La", 0.6509, 0.4308, 0.6285], ["O", 0.3282, 0.6626, 0.9657], ["O", 0.5111, 0.3621, 0.9058], ["O", 0.6141, 0.0306, 0.7292], ["O", 0.8178, 0.6402, 0.6005], ["O", 0.702, 0.8523, 0.6026], ["La", 0.3278, 0.787, 0.701], ["N", 0.2664, 0.0977, 0.7457], ["O", 0.311, 0.8015, 0.7493], ["O", 0.6122, 0.2991, 0.8421], ["N", 0.4754, 0.3732, 0.7939], ["La", 0.4697, 0.5908, 0.8212], ["N", 0.3661, 0.1869, 0.6058], ["N", 0.1735, 0.8392, 0.9627], ["O", 0.4642, 0.4808, 0.9673], ["La", 0.5521, 0.8063, 0.7547], ["La", 0.8869, 0.6118, 0.6934], ["La", 0.1591, 0.4336, 0.9424], ["O", 0.1341, 0.3663, 0.6004], ["La", 0.0635, 0.2538, 0.8254], ["O", 0.2584, 0.3506, 0.7126], ["La", 0.7797, 0.1492, 0.6244], ["La", 0.626, 0.2317, 0.7007], ["O", 0.3856, 0.5899, 0.7755], ["La", 0.2266, 0.1036, 0.6969], ["La", 0.2621, 0.3162, 0.7607]]}, "structure_after_r2scan": {"lattice_angstrom": [[9.228, 5.328, 0.0], [-9.228, 5.328, 0.0], [0.0, 0.0, 48.28]], "sites_fractional": [["Si", 0.9791, 0.4787, 0.5644], ["Si", 0.1603, 0.8254, 0.5726], ["Si", 0.0034, 0.0121, 0.5692], ["Si", 0.164, 0.3393, 0.5669], ["Si", 0.3366, 0.6679, 0.5686], ["Si", 0.3414, 0.1657, 0.57], ["Si", 0.4989, 0.4975, 0.5706], ["Si", 0.6722, 0.8364, 0.5693], ["Si", 0.5085, 0.0023, 0.5703], ["Si", 0.6859, 0.3326, 0.5639], ["Si", 0.8283, 0.6591, 0.5676], ["Si", 0.8347, 0.1885, 0.563], ["C", 0.1602, 0.6585, 0.5576], ["C", 0.3326, 0.9936, 0.5572], ["C", 0.173, 0.1726, 0.556], ["C", 0.3353, 0.5012, 0.5553], ["C", 0.5032, 0.834, 0.5559], ["C", 0.5088, 0.3342, 0.5565], ["C", 0.6655, 0.6665, 0.5557], ["C", 0.8347, 0.0093, 0.5562], ["C", 0.6609, 0.161, 0.5513], ["C", 0.8342, 0.5048, 0.551], ["C", 0.9976, 0.8355, 0.5575], ["C", 0.0053, 0.3344, 0.5503], ["Si", 0.1648, 0.6646, 0.5165], ["Si", 0.3327, 0.998, 0.5171], ["Si", 0.1682, 0.1675, 0.5163], ["Si", 0.3343, 0.5005, 0.516], ["Si", 0.5005, 0.8333, 0.5164], ["Si", 0.5024, 0.3337, 0.5162], ["Si", 0.6656, 0.6663, 0.5163], ["Si", 0.8332, 0.0019, 0.5159], ["Si", 0.6641, 0.1645, 0.5137], ["Si", 0.8334, 0.5013, 0.5135], ["Si", 0.0001, 0.8343, 0.5169], ["Si", 0.0016, 0.3336, 0.5131], ["C", 0.1667, 0.5, 0.5025], ["C", 0.3333, 0.8333, 0.5025], ["C", 0.1667, 1.0, 0.5025], ["C", 0.3333, 0.3333, 0.5025], ["C", 0.5, 0.6667, 0.5025], ["C", 0.5, 0.1667, 0.5025], ["C", 0.6667, 0.5, 0.5025], ["C", 0.8333, 0.8333, 0.5025], ["C", 0.6667, 1.0, 0.5025], ["C", 0.8333, 0.3333, 0.5025], ["C", 0.0, 0.6667, 0.5025], ["C", 0.0, 0.1667, 0.5025], ["Si", 0.1667, 0.5, 0.4633], ["Si", 0.3333, 0.8333, 0.4633], ["Si", 0.1667, 1.0, 0.4633], ["Si", 0.3333, 0.3333, 0.4633], ["Si", 0.5, 0.6667, 0.4633], ["Si", 0.5, 0.1667, 0.4633], ["Si", 0.6667, 0.5, 0.4633], ["Si", 0.8333, 0.8333, 0.4633], ["Si", 0.6667, 1.0, 0.4633], ["Si", 0.8333, 0.3333, 0.4633], ["Si", 0.0, 0.6667, 0.4633], ["Si", 0.0, 0.1667, 0.4633], ["C", 0.1667, 0.6667, 0.4502], ["C", 0.3333, 0.0, 0.4502], ["C", 0.1667, 0.1667, 0.4502], ["C", 0.3333, 0.5, 0.4502], ["C", 0.5, 0.8333, 0.4502], ["C", 0.5, 0.3333, 0.4502], ["C", 0.6667, 0.6667, 0.4502], ["C", 0.8333, 0.0, 0.4502], ["C", 0.6667, 0.1667, 0.4502], ["C", 0.8333, 0.5, 0.4502], ["C", 0.0, 0.8333, 0.4502], ["C", 0.0, 0.3333, 0.4502], ["Si", 0.1667, 0.6667, 0.4111], ["Si", 0.3333, 0.0, 0.4111], ["Si", 0.1667, 0.1667, 0.4111], ["Si", 0.3333, 0.5, 0.4111], ["Si", 0.5, 0.8333, 0.4111], ["Si", 0.5, 0.3333, 0.4111], ["Si", 0.6667, 0.6667, 0.4111], ["Si", 0.8333, 0.0, 0.4111], ["Si", 0.6667, 0.1667, 0.4111], ["Si", 0.8333, 0.5, 0.4111], ["Si", 0.0, 0.8333, 0.4111], ["Si", 0.0, 0.3333, 0.4111], ["C", 1.0, 0.5, 0.3982], ["C", 0.1667, 0.8333, 0.3982], ["C", 0.0, 0.0, 0.3982], ["C", 0.1667, 0.3333, 0.3982], ["C", 0.3333, 0.6667, 0.3982], ["C", 0.3333, 0.1667, 0.3982], ["C", 0.5, 0.5, 0.3982], ["C", 0.6667, 0.8333, 0.3982], ["C", 0.5, 1.0, 0.3982], ["C", 0.6667, 0.3333, 0.3982], ["C", 0.8333, 0.6667, 0.3982], ["C", 0.8333, 0.1667, 0.3982], ["Si", 1.0, 0.5, 0.359], ["Si", 0.1667, 0.8333, 0.359], ["Si", 0.0, 0.0, 0.359], ["Si", 0.1667, 0.3333, 0.359], ["Si", 0.3333, 0.6667, 0.359], ["Si", 0.3333, 0.1667, 0.359], ["Si", 0.5, 0.5, 0.359], ["Si", 0.6667, 0.8333, 0.359], ["Si", 0.5, 1.0, 0.359], ["Si", 0.6667, 0.3333, 0.359], ["Si", 0.8333, 0.6667, 0.359], ["Si", 0.8333, 0.1667, 0.359], ["C", 0.1667, 0.6667, 0.3459], ["C", 0.3333, 0.0, 0.3459], ["C", 0.1667, 0.1667, 0.3459], ["C", 0.3333, 0.5, 0.3459], ["C", 0.5, 0.8333, 0.3459], ["C", 0.5, 0.3333, 0.3459], ["C", 0.6667, 0.6667, 0.3459], ["C", 0.8333, 0.0, 0.3459], ["C", 0.6667, 0.1667, 0.3459], ["C", 0.8333, 0.5, 0.3459], ["C", 0.0, 0.8333, 0.3459], ["C", 0.0, 0.3333, 0.3459], ["H", 0.1667, 0.6667, 0.3238], ["H", 0.3333, 0.0, 0.3238], ["H", 0.1667, 0.1667, 0.3238], ["H", 0.3333, 0.5, 0.3238], ["H", 0.5, 0.8333, 0.3238], ["H", 0.5, 0.3333, 0.3238], ["H", 0.6667, 0.6667, 0.3238], ["H", 0.8333, 0.0, 0.3238], ["H", 0.6667, 0.1667, 0.3238], ["H", 0.8333, 0.5, 0.3238], ["H", 0.0, 0.8333, 0.3238], ["H", 0.0, 0.3333, 0.3238], ["Si", 0.9977, 0.5023, 0.0007], ["Si", 0.1636, 0.8306, 0.9991], ["Si", 0.0001, 0.0, 0.9976], ["Si", 0.1665, 0.3314, 0.0092], ["Si", 0.3287, 0.6644, 0.9995], ["Si", 0.3394, 0.1675, 0.0007], ["Si", 0.4943, 0.4939, 0.9999], ["Si", 0.659, 0.8261, 0.9981], ["Si", 0.4994, 0.9995, 0.9983], ["Si", 0.6691, 0.338, 0.9988], ["Si", 0.8285, 0.6674, 0.9994], ["Si", 0.8316, 0.166, 0.9988], ["C", 0.1651, 0.666, 0.0132], ["C", 0.3328, 0.998, 0.0128], ["C", 0.168, 0.1647, 0.013], ["C", 0.3319, 0.5006, 0.014], ["C", 0.4966, 0.8315, 0.012], ["C", 0.5016, 0.3331, 0.0134], ["C", 0.6606, 0.6631, 0.0127], ["C", 0.8306, 0.9973, 0.0112], ["C", 0.6664, 0.1677, 0.0117], ["C", 0.8327, 0.502, 0.0132], ["C", 0.998, 0.8337, 0.0123], ["C", 0.9983, 0.3324, 0.0131], ["Si", 0.1665, 0.6676, 0.052], ["Si", 0.3338, 0.9993, 0.0517], ["Si", 0.1667, 0.165, 0.0529], ["Si", 0.334, 0.5012, 0.0533], ["Si", 0.4993, 0.8334, 0.0514], ["Si", 0.5013, 0.3333, 0.0521], ["Si", 0.6658, 0.666, 0.0516], ["Si", 0.832, 0.9982, 0.051], ["Si", 0.6659, 0.1662, 0.0513], ["Si", 0.8331, 0.5009, 0.0519], ["Si", 0.9992, 0.8332, 0.0514], ["Si", 0.999, 0.3332, 0.0531], ["C", 0.1667, 0.5, 0.0651], ["C", 0.3333, 0.8333, 0.0651], ["C", 0.1667, 1.0, 0.0651], ["C", 0.3333, 0.3333, 0.0651], ["C", 0.5, 0.6667, 0.0651], ["C", 0.5, 0.1667, 0.0651], ["C", 0.6667, 0.5, 0.0651], ["C", 0.8333, 0.8333, 0.0651], ["C", 0.6667, 1.0, 0.0651], ["C", 0.8333, 0.3333, 0.0651], ["C", 0.0, 0.6667, 0.0651], ["C", 0.0, 0.1667, 0.0651], ["Si", 0.1667, 0.5, 0.1043], ["Si", 0.3333, 0.8333, 0.1043], ["Si", 0.1667, 1.0, 0.1043], ["Si", 0.3333, 0.3333, 0.1043], ["Si", 0.5, 0.6667, 0.1043], ["Si", 0.5, 0.1667, 0.1043], ["Si", 0.6667, 0.5, 0.1043], ["Si", 0.8333, 0.8333, 0.1043], ["Si", 0.6667, 1.0, 0.1043], ["Si", 0.8333, 0.3333, 0.1043], ["Si", 0.0, 0.6667, 0.1043], ["Si", 0.0, 0.1667, 0.1043], ["C", 0.1667, 0.6667, 0.1174], ["C", 0.3333, 0.0, 0.1174], ["C", 0.1667, 0.1667, 0.1174], ["C", 0.3333, 0.5, 0.1174], ["C", 0.5, 0.8333, 0.1174], ["C", 0.5, 0.3333, 0.1174], ["C", 0.6667, 0.6667, 0.1174], ["C", 0.8333, 0.0, 0.1174], ["C", 0.6667, 0.1667, 0.1174], ["C", 0.8333, 0.5, 0.1174], ["C", 0.0, 0.8333, 0.1174], ["C", 0.0, 0.3333, 0.1174], ["Si", 0.1667, 0.6667, 0.1565], ["Si", 0.3333, 0.0, 0.1565], ["Si", 0.1667, 0.1667, 0.1565], ["Si", 0.3333, 0.5, 0.1565], ["Si", 0.5, 0.8333, 0.1565], ["Si", 0.5, 0.3333, 0.1565], ["Si", 0.6667, 0.6667, 0.1565], ["Si", 0.8333, 0.0, 0.1565], ["Si", 0.6667, 0.1667, 0.1565], ["Si", 0.8333, 0.5, 0.1565], ["Si", 0.0, 0.8333, 0.1565], ["Si", 0.0, 0.3333, 0.1565], ["C", 1.0, 0.5, 0.1694], ["C", 0.1667, 0.8333, 0.1694], ["C", 0.0, 0.0, 0.1694], ["C", 0.1667, 0.3333, 0.1694], ["C", 0.3333, 0.6667, 0.1694], ["C", 0.3333, 0.1667, 0.1694], ["C", 0.5, 0.5, 0.1694], ["C", 0.6667, 0.8333, 0.1694], ["C", 0.5, 1.0, 0.1694], ["C", 0.6667, 0.3333, 0.1694], ["C", 0.8333, 0.6667, 0.1694], ["C", 0.8333, 0.1667, 0.1694], ["Si", 1.0, 0.5, 0.2086], ["Si", 0.1667, 0.8333, 0.2086], ["Si", 0.0, 0.0, 0.2086], ["Si", 0.1667, 0.3333, 0.2086], ["Si", 0.3333, 0.6667, 0.2086], ["Si", 0.3333, 0.1667, 0.2086], ["Si", 0.5, 0.5, 0.2086], ["Si", 0.6667, 0.8333, 0.2086], ["Si", 0.5, 1.0, 0.2086], ["Si", 0.6667, 0.3333, 0.2086], ["Si", 0.8333, 0.6667, 0.2086], ["Si", 0.8333, 0.1667, 0.2086], ["C", 0.1667, 0.6667, 0.2217], ["C", 0.3333, 0.0, 0.2217], ["C", 0.1667, 0.1667, 0.2217], ["C", 0.3333, 0.5, 0.2217], ["C", 0.5, 0.8333, 0.2217], ["C", 0.5, 0.3333, 0.2217], ["C", 0.6667, 0.6667, 0.2217], ["C", 0.8333, 0.0, 0.2217], ["C", 0.6667, 0.1667, 0.2217], ["C", 0.8333, 0.5, 0.2217], ["C", 0.0, 0.8333, 0.2217], ["C", 0.0, 0.3333, 0.2217], ["H", 0.1667, 0.6667, 0.2438], ["H", 0.3333, 0.0, 0.2438], ["H", 0.1667, 0.1667, 0.2438], ["H", 0.3333, 0.5, 0.2438], ["H", 0.5, 0.8333, 0.2438], ["H", 0.5, 0.3333, 0.2438], ["H", 0.6667, 0.6667, 0.2438], ["H", 0.8333, 0.0, 0.2438], ["H", 0.6667, 0.1667, 0.2438], ["H", 0.8333, 0.5, 0.2438], ["H", 0.0, 0.8333, 0.2438], ["H", 0.0, 0.3333, 0.2438], ["O", 0.8796, 0.3076, 0.7159], ["La", 0.3474, 0.9904, 0.6323], ["N", 0.6964, 0.0257, 0.8864], ["N", 0.9323, 0.3095, 0.8558], ["N", 0.4877, 0.4873, 0.6061], ["O", 0.0285, 0.6516, 0.8506], ["La", 0.7732, 0.8655, 0.6999], ["La", 0.018, 0.2561, 0.6923], ["N", 0.8383, 0.3339, 0.5899], ["O", 0.2946, 0.4602, 0.9051], ["O", 0.0986, 0.6248, 0.6715], ["N", 0.6587, 0.9146, 0.7992], ["O", 0.3099, 0.2685, 0.8439], ["N", 0.2666, 0.0146, 0.9149], ["O", 0.4364, 0.265, 0.6631], ["Ti", 0.1854, 0.0044, 0.9491], ["O", 0.6353, 0.1994, 0.7559], ["La", 0.3279, 0.8137, 0.9331], ["N", 0.0381, 0.287, 0.7796], ["La", 0.5175, 0.6656, 0.6329], ["N", 0.0235, 0.0217, 0.9622], ["La", 0.778, 0.4889, 0.8618], ["O", 0.4315, 0.7288, 0.852], ["O", 0.0023, 0.035, 0.603], ["O", 0.1366, 0.0147, 0.653], ["O", 0.9954, 0.2183, 0.9106], ["Ti", 0.4266, 0.2105, 0.8245], ["La", 0.4793, 0.4541, 0.6925], ["N", 0.7637, 0.6554, 0.8981], ["O", 0.8171, 0.6679, 0.9661], ["O", 0.6744, 0.3527, 0.9652], ["La", 0.2373, 0.214, 0.8916], ["La", 0.8178, 0.1265, 0.758], ["O", 0.1277, 0.6005, 0.9153], ["O", 0.9554, 0.0686, 0.7238], ["La", 0.7722, 0.8341, 0.871], ["O", 0.2031, 0.466, 0.8264], ["La", 0.9425, 0.8286, 0.6286], ["O", 0.4992, 0.999, 0.9641], ["O", 0.3428, 0.6734, 0.6029], ["N", 0.7264, 0.683, 0.8321], ["La", 0.5576, 0.9686, 0.8413], ["La", 0.8226, 0.9982, 0.9378], ["O", 0.8445, 0.0388, 0.6664], ["La", 0.1713, 0.5568, 0.8678], ["La", 0.4105, 0.0157, 0.7689], ["O", 0.3509, 0.0048, 0.8201], ["La", 0.9994, 0.8174, 0.7569], ["O", 0.8492, 0.1805, 0.9652], ["O", 0.2792, 0.4934, 0.6553], ["N", 0.9813, 0.9438, 0.7997], ["O", 0.3837, 0.966, 0.6858], ["La", 0.9069, 0.592, 0.933], ["O", 0.3434, 0.1624, 0.9668], ["La", 0.1261, 0.5574, 0.6265], ["O", 0.5038, 0.6832, 0.7049], ["La", 0.5362, 0.5584, 0.9254], ["O", 0.7522, 0.2796, 0.6585], ["La", 0.1329, 0.5307, 0.783], ["La", 0.5506, 0.2021, 0.9302], ["O", 0.9432, 0.5796, 0.7699], ["O", 0.9963, 0.4942, 0.9672], ["N", 0.1435, 0.8016, 0.6082], ["Ti", 0.776, 0.8177, 0.8009], ["O", 0.647, 0.4155, 0.7178], ["Ti", 0.8484, 0.2242, 0.8885], ["O", 0.6488, 0.8179, 0.9643], ["La", 0.0885, 0.8807, 0.8364], ["N", 0.7107, 0.6021, 0.662], ["O", 0.7877, 0.3515, 0.904], ["O", 0.0224, 0.014, 0.8633], ["O", 0.9651, 0.7983, 0.7076], ["N", 0.5538, 0.0299, 0.605], ["La", 0.2376, 0.254, 0.6296], ["N", 0.7333, 0.7173, 0.7661], ["La", 0.6877, 0.4396, 0.7669], ["La", 0.6337, 0.3921, 0.6279], ["O", 0.3156, 0.6449, 0.9657], ["O", 0.4798, 0.339, 0.9066], ["O", 0.6356, 0.9711, 0.7238], ["O", 0.8154, 0.6176, 0.6007], ["O", 0.6934, 0.8424, 0.6035], ["La", 0.3126, 0.7367, 0.6998], ["N", 0.2386, 0.0344, 0.747], ["O", 0.2966, 0.7495, 0.7488], ["O", 0.6007, 0.2693, 0.8403], ["N", 0.4476, 0.2909, 0.7905], ["La", 0.4457, 0.5397, 0.8227], ["N", 0.3593, 0.1732, 0.6049], ["N", 0.1659, 0.8312, 0.9634], ["O", 0.4584, 0.4718, 0.9673], ["La", 0.5265, 0.7452, 0.7556], ["La", 0.8697, 0.5587, 0.6913], ["La", 0.1279, 0.4117, 0.9421], ["O", 0.1308, 0.3533, 0.6], ["La", 0.037, 0.2082, 0.8268], ["O", 0.2465, 0.2885, 0.7119], ["La", 0.7731, 0.113, 0.6254], ["La", 0.6269, 0.1759, 0.7019], ["O", 0.3638, 0.5298, 0.7769], ["La", 0.2042, 0.0424, 0.6986], ["La", 0.2304, 0.25, 0.7609]]}, "definitions": "The barrier for holes is the channel's valence edge less the insulator's, and that for electrons is the insulator's conduction edge less the channel's. By our own rule, the glass's valence edge passes over one filled level for every 20 anions, which in oxides usually puts it 0.2 to 0.7 eV under the highest, and with nitrogen can put it further. Its conduction edge passes over up to as many empty levels that are spread over fewer than ten atoms.", "run_times": ["r²SCAN and HSE06 on the channel's crystal (8 atoms): 8 s on 16 vCPUs (Intel Xeon).", "melt, quench and vibrations of the glass with PET-MAD, 6 runs (94 atoms): 1,612 to 3,004 s each on 4 vCPUs (AMD EPYC).", "r²SCAN relaxation of the glass in the DFT code, 6 runs (94 atoms): 431 to 1,083 s each on 16 vCPUs (Intel Xeon).", "levels of the glass in the DFT code, once with HSE06 and twice with dielectric-dependent PBE0, 6 runs (94 atoms): 451 to 724 s each on 16 vCPUs (Intel Xeon).", "melt and quench of the insulator on the channel with PET-MAD, 10 runs (270 atoms): 1,192 to 2,024 s each on 16 vCPUs (AMD EPYC).", "r²SCAN relaxation of the stack in the DFT code, 10 runs (366 atoms): 416 to 1,172 s each on 16 vCPUs (Intel Xeon)."]}